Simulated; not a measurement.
{"formula": "CaIrSi3", "space_group": "I4mm", "property": "optical response and colour of a metal", "method": {"name": "r²SCAN", "program": "dft", "known_error": "In our tests on 21 metals, its reflectance near 633 nm missed the measured one by 4 percentage points in the median, but by 19 to 28 in copper, TiN and AuAl₂, and in an earlier test by 38 in VN."}, "notes": ["The spectrum is that of independent particles, without local fields or spin–orbit coupling. The free electrons' damping isn't calculated, but taken as 0.1 eV. The transitions between bands are smeared by 0.1 eV, and their lifetimes, which would smooth peaks and dips, are left out.", "A reflectance is a flat surface's at normal incidence, and the colour is that of its mirror reflection in daylight. They and ε are means over polarisations. The film is free-standing and has that mean ε, and the sunlight is AM1.5G. The sphere is far smaller than the wavelength, and a value for a range is a mean over photon energy.", "The lowest plasmon is taken as the first energy at which ε₁ rises through zero with an ε₂ under 2, or under 5 if that zero is sharp. The strongest peak of energy loss can lie far higher. Over 8 eV ε₁ often grazes zero, so the plasmon can be many eV wide, and another zero could have counted. Its energy hasn't been tested against measurement."], "structure": {"cell": {"a": 4.183, "c": 9.885}, "sites": [["Ca", "2a", 0, 0, 0], ["Ir", "2a", 0, 0, 0.3524], ["Si", "2a", 0, 0, 0.5901], ["Si", "4b", 0, 0.5, 0.2406]], "relaxed_in": "r²SCAN", "starting_structure": "a calculated one from the Materials Project"}, "values": {"unscreened_plasma_energy_of_free_electrons_eV": 4.45, "least_unscreened_plasma_energy_over_polarisations_eV": 4.23, "polarisation_of_plasmon_and_onset": "along c", "lowest_plasmon_eV": 18.11, "interband_onset_eV": null, "reflectance_percent": {"450 nm": 51, "550 nm": 55, "633 nm": 60, "650 nm": 61}, "permittivity_at_633_nm": {"ε1": -8.9, "ε2": 19}, "interband_ε2": {"0.5 eV": 63, "0.75 eV": 56, "1 eV": 36, "1.25 eV": 30, "1.5 eV": 35, "2 eV": 18, "3 eV": 11, "5 eV": 8.5}, "plasmonic_quality_−ε1/ε2_at_633_nm": 0.47, "colour_CIELAB": {"L*": 79, "a*": 3, "b*": 5, "C*": 5}, "sunlight_absorbed_by_an_opaque_piece_percent": 39, "daylight_through_a_10_nm_film_percent": 28, "width_of_hyperbolic_range_eV": 0.0, "absorption_of_a_small_sphere_in_water_um2_per_um3": {"400 to 700 nm": 18, "700 to 1350 nm": 4.8}, "mean_interband_ε2_from_800_to_2500_nm": 44}, "ground_state": {"method": "r²SCAN", "program": "dft", "energy_above_hull_meV_per_atom": 0, "magnetic_order": "none"}, "notes_on_the_results": {"notes": ["The free electrons' plasma energy is 4.45 eV (4.2 across c and 4.9 along c). The plasmon is given for light polarised along c, where the crystal conducts best. That polarisation's ε₁ first rises through zero at 1.95 eV, but with an ε₂ of 11 that is too damped to count as a plasmon. The lowest zero that is sharp, or has little loss, is the plasmon at 18.11 eV.", "Up to 8 eV, the mean ε₂ of the transitions between bands has a local peak of 69 at 0.6 eV. For light polarised along c, the ε₂ of the transitions between bands is already over 1 at 0.3 eV, the lowest energy that is looked at, so no onset is given. A clear window, in which it stays under 1 just above the plasmon, is looked for only where the plasmon lies under 5 eV.", "At 633 nm, by axis, ε is −13 + 23i across c and 0.09 + 11i along c. Depending on the polarisation, it reflects 69% across c and 44% along c, a contrast of 25 points.", "The absorption of a small sphere of it in water has no strong, clear peak between 0.5 and 5 eV, but rises to 59 μm² per μm³ by 5 eV. The sphere's plasmon needs ε₁ near −3.5 and a small ε₂.", "From 1.96 eV to 3.91 eV, ε₁ is negative for one polarisation and positive for another, and that is the widest of several such stretches. But to count as hyperbolic it has to be larger in size than ε₂ in both, and no such range is 0.05 eV wide. Within that stretch it comes nearest at 2.32 eV, where ε is −7.4 + 14i across c and 4.5 + 12i along c."]}, "run_times": {"this_property": ["r²SCAN single point with independent-particle optics (5 atoms, 864 k-points, 37 empty bands): 2.9 min on 4 vCPUs (AMD EPYC)."]}}